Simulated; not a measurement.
{"material": "amorphous LuPrO₃ on monolayer WS₂", "family": "amorphous insulators on monolayer channels", "design": {"channel": "WS2", "host": "Lu", "guest": "Pr", "share": 0.5, "nitrogen": 0}, "what": "one periodic stack of partly crystallised LuPrO₃ and monolayer WS₂, with two interfaces", "formula": "Lu21Pr21W12H8O67S24", "method": "A stack is periodic, with one perfect trigonal prismatic sheet of 12 formula units between the two faces of a film of the insulator. The film was melted and quenched alone by the learned potential PET-MAD, with every mass set to 25 u, and four hydrogens on each face, which extra anions balance (two H₂O in an oxide). Restraints kept it within 21 Å, the anions apart, and each hydrogen on an anion near its face. That potential, with D3's dispersion, laid the sheet on the film and set the stack's height. Then r²SCAN+rVV10 relaxed its atoms for up to about eight steps at Γ, and r²SCAN at one other k-point lined up the sheet and the film's middle by the potentials at their atoms. The insulator's edges are medians over 6 cells of the glass alone, which PET-MAD quenched and r²SCAN relaxed. They are from PBE0 with 1/ε∞ of exact exchange, in one snapshot of PET-MAD's zero-point and 300 K vibrations. The sheet is cut from the 2H crystal, as r²SCAN+rVV10 relaxes that. Its edges are the free sheet's in HSE06, each moved as spin–orbit coupling moves r²SCAN's. The code is our DFT code, but for the crystal, the spin–orbit shifts and the glass's ε∞, which are VASP's.", "check_against_measurements": {"summary": "This method failed its check, against 20 barriers for holes by photoemission on MoS₂ and WS₂ of one or more layers. A change of insulator was 1.31 eV off (root mean square), where 0.5 was allowed and predicting no change gives 1.28. The values were 1.0 eV off, and the worst, one each of TiO₂ and ZnO, 2.5 eV. Three changes of channel on silica were 0.95 eV off, against 0.57. Six conduction edges by internal photoemission were from 0.4 eV too low to 1.4 eV too high. These figures are from before hydrogen was tethered to the anions in the melt. The channel's gap, which the barrier for electrons subtracts, is unchecked, as are the density, the permittivity and the bonds.", "properties": {}}, "known_limit": "Where our DFT code holds a lanthanide's 4f shell in the core, it uses pslibrary's PAW files with an added f projector. That projector was set by agreement with VASP, so a repeat in VASP isn't wholly independent.", "caveats": ["The barriers rest on the dipoles of the film's faces, which the potential and the assumed amount of hydrogen set, and the standard errors leave that out. The potential feels no long-range field, and nothing keeps a film unpolarised. So a stack's barriers are for the film's middle, between faces whose own can differ by 2 eV. An insulator that is grown on a sheet may meet it quite differently, and its screening of the sheet's gap isn't included.", "A stack has a gap if r²SCAN gives it over 0.3 eV at its one k-point. The others are averaged in, and the mean is unsound if they are the majority.", "The learned potential treated Pr as La. DFT has Pr with its 4f shell in the core, so the edges leave out any 4f levels.", "By our own rule, a cell is partly crystallised if its cations' strongest Bragg peak is over half a perfect crystal's. Glassy ones have 0.15 to 0.4 of it, and some lie between.", "The hybrid's gaps of these glasses can miss those of real films by about 2 eV either way. Silica's is 9.9 eV against a measured 8.9 (Afanas'ev and Stesmans, 2000).", "The quick quench leaves defects in some films, such as molecules of water, or silicon with under four anions."], "this_stack": {"electron_barrier_ev": 2.89, "hole_barrier_ev": 0.319, "r2scan_gap_at_one_k_point_ev": 1.439}, "mean_of_all_stacks": {"electron_barrier_ev": 3.296, "hole_barrier_ev": -0.086, "percent_with_a_gap": 100.0}, "partly_crystallised": true, "strongest_bragg_peak_of_the_cations": 0.547, "closest_pair_across_without_hydrogen": {"atoms": "S–O", "angstrom": 2.92}, "hydrogens_on_no_anion": 0, "oxygens_with_two_or_more_hydrogens": 0, "quench_ps": 15.3, "structure_from_learned_potential": {"lattice_angstrom": [[10.97, 0.0, 0.0], [-5.485, 9.5, 0.0], [0.0, 0.0, 24.993]], "sites_fractional": [["W", 0.1681, 0.682, 0.0574], ["S", 0.836, 0.35, 0.9962], ["S", 0.8351, 0.3487, 0.1216], ["W", 0.3352, 0.0179, 0.0566], ["S", 0.0015, 0.682, 0.9963], ["S", 0.0036, 0.6831, 0.1208], ["W", 0.1673, 0.1811, 0.0577], ["S", 0.8353, 0.8488, 0.996], ["S", 0.8367, 0.8497, 0.1216], ["W", 0.336, 0.5165, 0.0574], ["S", 0.0007, 0.182, 0.9958], ["S", 0.0018, 0.1824, 0.1209], ["W", 0.5024, 0.8483, 0.0569], ["S", 0.1676, 0.5143, 0.9953], ["S", 0.1694, 0.5165, 0.1199], ["W", 0.503, 0.3494, 0.0581], ["S", 0.1674, 0.0157, 0.9941], ["S", 0.1696, 0.0164, 0.12], ["W", 0.6698, 0.683, 0.0589], ["S", 0.3354, 0.3488, 0.9955], ["S", 0.3348, 0.3489, 0.1192], ["W", 0.8357, 0.0151, 0.0585], ["S", 0.5037, 0.6819, 0.9951], ["S", 0.5019, 0.6824, 0.1198], ["W", 0.6693, 0.183, 0.0581], ["S", 0.3355, 0.8488, 0.9945], ["S", 0.3348, 0.8519, 0.1174], ["W", 0.8359, 0.5155, 0.0593], ["S", 0.5045, 0.1845, 0.9952], ["S", 0.5013, 0.1824, 0.1202], ["W", 0.0024, 0.8494, 0.0582], ["S", 0.6711, 0.5175, 0.9972], ["S", 0.668, 0.5153, 0.1218], ["W", 0.0011, 0.3484, 0.0586], ["S", 0.6704, 0.0161, 0.9955], ["S", 0.6664, 0.0139, 0.1198], ["O", 0.4414, 0.036, 0.7103], ["Pr", 0.4015, 0.1604, 0.871], ["Pr", 0.5588, 0.136, 0.3207], ["Lu", 0.7988, 0.3998, 0.6373], ["Pr", 0.0734, 0.1433, 0.7968], ["Pr", 0.1488, 0.9719, 0.4101], ["O", 0.4808, 0.1362, 0.4076], ["O", 0.7152, 0.6436, 0.5052], ["O", 0.1951, 0.9926, 0.316], ["Lu", 0.14, 0.629, 0.4099], ["O", 0.3631, 0.7275, 0.2182], ["O", 0.5939, 0.8324, 0.4504], ["O", 0.2056, 0.6025, 0.7947], ["Lu", 0.3569, 0.843, 0.7552], ["Pr", 0.3892, 0.2315, 0.7259], ["O", 0.1188, 0.0879, 0.7141], ["O", 0.0566, 0.108, 0.2515], ["O", 0.3352, 0.1811, 0.6286], ["O", 0.6417, 0.9329, 0.3427], ["Pr", 0.2291, 0.4976, 0.2515], ["Pr", 0.0451, 0.8012, 0.83], ["O", 0.1411, 0.3226, 0.5706], ["Lu", 0.5789, 0.8509, 0.2591], ["O", 0.6521, 0.3472, 0.7045], ["O", 0.8611, 0.3833, 0.5584], ["O", 0.5612, 0.1892, 0.5435], ["O", 0.9919, 0.3923, 0.2462], ["Pr", 0.392, 0.5506, 0.7534], ["O", 0.7822, 0.6004, 0.3153], ["O", 0.2585, 0.8777, 0.6123], ["Lu", 0.7496, 0.8563, 0.7581], ["Lu", 0.9295, 0.2133, 0.2924], ["O", 0.4734, 0.9824, 0.2567], ["O", 0.0218, 0.4194, 0.4558], ["O", 0.1513, 0.6017, 0.3224], ["O", 0.5156, 0.9307, 0.5716], ["O", 0.5335, 0.4083, 0.8885], ["Lu", 0.4582, 0.0781, 0.6159], ["Lu", 0.0491, 0.5746, 0.7261], ["O", 0.302, 0.57, 0.4287], ["O", 0.5435, 0.8298, 0.7632], ["O", 0.9059, 0.88, 0.3752], ["Lu", 0.2665, 0.2107, 0.3013], ["O", 0.0016, 0.8564, 0.5761], ["O", 0.2672, 0.2104, 0.3898], ["O", 0.3195, 0.8937, 0.8526], ["O", 0.3297, 0.8337, 0.3895], ["O", 0.2289, 0.3819, 0.6859], ["O", 0.9156, 0.9061, 0.8132], ["O", 0.9395, 0.618, 0.6646], ["Lu", 0.5702, 0.5457, 0.3002], ["Pr", 0.1148, 0.0993, 0.543], ["Lu", 0.8238, 0.3177, 0.4129], ["O", 0.5564, 0.5617, 0.3908], ["O", 0.4425, 0.6501, 0.3036], ["Pr", 0.8102, 0.644, 0.4126], ["O", 0.2057, 0.0512, 0.8259], ["O", 0.7887, 0.2946, 0.3241], ["O", 0.0182, 0.0798, 0.4624], ["O", 0.0548, 0.7412, 0.4553], ["O", 0.5729, 0.2512, 0.81], ["Lu", 0.9274, 0.5178, 0.296], ["O", 0.4441, 0.3778, 0.4983], ["Lu", 0.4849, 0.3337, 0.4113], ["Lu", 0.359, 0.7451, 0.6102], ["Pr", 0.6877, 0.17, 0.7368], ["Lu", 0.7975, 0.9887, 0.4124], ["O", 0.8567, 0.0879, 0.7447], ["Pr", 0.3845, 0.4142, 0.6147], ["Pr", 0.4856, 0.6106, 0.49], ["O", 0.1614, 0.3253, 0.3193], ["O", 0.3863, 0.3946, 0.2425], ["Pr", 0.7589, 0.7588, 0.5889], ["Pr", 0.0821, 0.8811, 0.67], ["O", 0.9308, 0.5325, 0.3815], ["Lu", 0.0654, 0.4455, 0.5359], ["O", 0.2137, 0.6553, 0.5451], ["Pr", 0.4752, 0.9973, 0.4717], ["O", 0.8959, 0.0359, 0.5908], ["O", 0.9197, 0.1916, 0.3783], ["O", 0.6954, 0.4019, 0.4441], ["O", 0.6907, 0.164, 0.6413], ["O", 0.9328, 0.3639, 0.6944], ["Pr", 0.9115, 0.8355, 0.2756], ["Lu", 0.696, 0.4838, 0.8271], ["O", 0.6522, 0.6215, 0.7806], ["O", 0.679, 0.5039, 0.6067], ["Lu", 0.4652, 0.7409, 0.3791], ["Pr", 0.1443, 0.3173, 0.4121], ["Pr", 0.2484, 0.8258, 0.2843], ["Pr", 0.747, 0.1142, 0.5565], ["O", 0.8638, 0.605, 0.8823], ["O", 0.7716, 0.0541, 0.2406], ["O", 0.4889, 0.6514, 0.5856], ["O", 0.8789, 0.5657, 0.7747], ["O", 0.5029, 0.4803, 0.6938], ["O", 0.6863, 0.7358, 0.2492], ["O", 0.8094, 0.7924, 0.685], ["Pr", 0.0099, 0.2087, 0.6666], ["Lu", 0.7292, 0.5727, 0.7071], ["O", 0.7289, 0.1219, 0.4614], ["Lu", 0.6475, 0.4085, 0.5264], ["O", 0.288, 0.6855, 0.6928], ["O", 0.3173, 0.3306, 0.7927], ["O", 0.4925, 0.3172, 0.3223], ["O", 0.2511, 0.9972, 0.5003], ["O", 0.0251, 0.7186, 0.2527], ["Lu", 0.1332, 0.8005, 0.5362], ["O", 0.1413, 0.8043, 0.7471], ["H", 0.4107, 0.3805, 0.2069], ["H", 0.0457, 0.1144, 0.2135], ["H", 0.7722, 0.0885, 0.2051], ["H", 0.3598, 0.7773, 0.1869], ["H", 0.8494, 0.6031, 0.9203], ["H", 0.5256, 0.4652, 0.9161], ["H", 0.3419, 0.8512, 0.882], ["H", 0.1906, 0.5967, 0.8326]]}, "structure_after_r2scan": {"lattice_angstrom": [[10.97, 0.0, 0.0], [-5.485, 9.5, 0.0], [0.0, 0.0, 24.993]], "sites_fractional": [["W", 0.1852, 0.7349, 0.0575], ["S", 0.852, 0.4022, 0.9942], ["S", 0.8522, 0.4017, 0.1202], ["W", 0.352, 0.0687, 0.0575], ["S", 0.0202, 0.7369, 0.9948], ["S", 0.019, 0.7354, 0.1205], ["W", 0.1849, 0.2352, 0.0569], ["S", 0.8532, 0.9019, 0.9944], ["S", 0.8526, 0.9024, 0.1205], ["W", 0.3524, 0.5699, 0.0569], ["S", 0.0186, 0.2349, 0.994], ["S", 0.0186, 0.2354, 0.12], ["W", 0.5187, 0.9014, 0.0569], ["S", 0.1851, 0.5688, 0.9942], ["S", 0.1841, 0.5667, 0.1198], ["W", 0.5195, 0.4024, 0.0568], ["S", 0.1859, 0.0689, 0.9945], ["S", 0.1859, 0.0696, 0.1205], ["W", 0.6866, 0.7359, 0.0573], ["S", 0.352, 0.4024, 0.9943], ["S", 0.352, 0.4028, 0.1188], ["W", 0.8526, 0.0685, 0.0569], ["S", 0.5198, 0.7356, 0.994], ["S", 0.5204, 0.7357, 0.1198], ["W", 0.6857, 0.2358, 0.0568], ["S", 0.3516, 0.9017, 0.9944], ["S", 0.3521, 0.9022, 0.1197], ["W", 0.8527, 0.569, 0.0574], ["S", 0.5179, 0.2342, 0.9944], ["S", 0.5193, 0.236, 0.1201], ["W", 0.0195, 0.9024, 0.0576], ["S", 0.6861, 0.5697, 0.9949], ["S", 0.6857, 0.5686, 0.1204], ["W", 0.018, 0.4013, 0.0569], ["S", 0.6856, 0.0685, 0.9941], ["S", 0.6851, 0.069, 0.1189], ["O", 0.4386, 0.029, 0.7091], ["Pr", 0.3977, 0.1629, 0.862], ["Pr", 0.5594, 0.1287, 0.3145], ["Lu", 0.798, 0.3826, 0.6373], ["Pr", 0.0691, 0.1105, 0.7993], ["Pr", 0.1289, 0.9552, 0.415], ["O", 0.5364, 0.1466, 0.4045], ["O", 0.7093, 0.6353, 0.5039], ["O", 0.1706, 0.9714, 0.3194], ["Lu", 0.1229, 0.6071, 0.4143], ["O", 0.3556, 0.7173, 0.2141], ["O", 0.5698, 0.8163, 0.4475], ["O", 0.1926, 0.5573, 0.7957], ["Lu", 0.3587, 0.834, 0.7491], ["Pr", 0.3868, 0.2245, 0.7174], ["O", 0.1198, 0.0626, 0.7168], ["O", 0.0351, 0.0802, 0.2536], ["O", 0.3293, 0.1697, 0.6212], ["O", 0.6246, 0.9188, 0.3419], ["Pr", 0.2281, 0.4933, 0.2556], ["Pr", 0.0473, 0.781, 0.8305], ["O", 0.1434, 0.3083, 0.575], ["Lu", 0.5726, 0.834, 0.2601], ["O", 0.6459, 0.3336, 0.7023], ["O", 0.8633, 0.3554, 0.5614], ["O", 0.5598, 0.176, 0.5419], ["O", 0.99, 0.382, 0.2445], ["Pr", 0.3906, 0.5363, 0.7525], ["O", 0.7763, 0.584, 0.3171], ["O", 0.2542, 0.859, 0.6147], ["Lu", 0.7444, 0.837, 0.7558], ["Lu", 0.9246, 0.2005, 0.2915], ["O", 0.4536, 0.9595, 0.2512], ["O", 0.0087, 0.3951, 0.4566], ["O", 0.1511, 0.589, 0.3254], ["O", 0.5072, 0.9158, 0.5682], ["O", 0.5402, 0.4006, 0.8927], ["Lu", 0.4544, 0.0626, 0.6139], ["Lu", 0.0478, 0.5514, 0.7273], ["O", 0.289, 0.5488, 0.4287], ["O", 0.5324, 0.7984, 0.7615], ["O", 0.8909, 0.8599, 0.3792], ["Lu", 0.2553, 0.1919, 0.3031], ["O", 0.9997, 0.843, 0.5769], ["O", 0.2675, 0.1934, 0.3907], ["O", 0.3442, 0.9018, 0.8348], ["O", 0.3102, 0.825, 0.3921], ["O", 0.2321, 0.3495, 0.6922], ["O", 0.9104, 0.8699, 0.8062], ["O", 0.9393, 0.5979, 0.6659], ["Lu", 0.565, 0.5295, 0.303], ["Pr", 0.1197, 0.0864, 0.5473], ["Lu", 0.8012, 0.2899, 0.4138], ["O", 0.5504, 0.536, 0.3923], ["O", 0.4396, 0.6365, 0.305], ["Pr", 0.803, 0.6242, 0.4156], ["O", 0.1651, 0.0176, 0.8553], ["O", 0.7854, 0.281, 0.3211], ["O", 0.0301, 0.0755, 0.4641], ["O", 0.0396, 0.7229, 0.4577], ["O", 0.5949, 0.2435, 0.81], ["Lu", 0.9238, 0.5045, 0.2974], ["O", 0.434, 0.3601, 0.5], ["Lu", 0.4838, 0.3144, 0.4117], ["Lu", 0.3549, 0.7287, 0.6081], ["Pr", 0.6874, 0.1616, 0.7376], ["Lu", 0.7771, 0.9671, 0.4106], ["O", 0.8531, 0.0688, 0.7483], ["Pr", 0.3777, 0.4051, 0.613], ["Pr", 0.4804, 0.594, 0.4873], ["O", 0.1528, 0.3082, 0.319], ["O", 0.371, 0.3784, 0.2429], ["Pr", 0.7547, 0.7439, 0.5882], ["Pr", 0.0709, 0.8539, 0.6709], ["O", 0.9204, 0.5096, 0.3826], ["Lu", 0.0645, 0.4241, 0.5361], ["O", 0.207, 0.6366, 0.5445], ["Pr", 0.4746, 0.9847, 0.4716], ["O", 0.8979, 0.0258, 0.5943], ["O", 0.9058, 0.169, 0.3771], ["O", 0.6946, 0.3933, 0.4494], ["O", 0.6801, 0.1458, 0.6418], ["O", 0.9243, 0.3394, 0.6966], ["Pr", 0.9076, 0.8198, 0.2836], ["Lu", 0.7008, 0.47, 0.8261], ["O", 0.6407, 0.5977, 0.7802], ["O", 0.6854, 0.4977, 0.6068], ["Lu", 0.4391, 0.727, 0.3788], ["Pr", 0.1317, 0.2943, 0.4122], ["Pr", 0.2393, 0.8164, 0.2917], ["Pr", 0.7457, 0.0991, 0.5585], ["O", 0.8686, 0.5907, 0.8837], ["O", 0.7566, 0.0454, 0.2392], ["O", 0.4876, 0.6397, 0.5813], ["O", 0.8785, 0.5471, 0.7752], ["O", 0.5034, 0.4732, 0.6906], ["O", 0.6834, 0.7242, 0.2495], ["O", 0.8091, 0.7773, 0.6833], ["Pr", 0.0051, 0.1842, 0.6706], ["Lu", 0.7257, 0.5566, 0.7059], ["O", 0.7304, 0.0994, 0.4655], ["Lu", 0.6347, 0.3931, 0.5284], ["O", 0.2878, 0.6572, 0.6916], ["O", 0.3247, 0.2805, 0.8], ["O", 0.484, 0.2974, 0.3201], ["O", 0.2516, 0.9806, 0.5005], ["O", 0.0222, 0.7064, 0.2539], ["Lu", 0.1292, 0.785, 0.5369], ["O", 0.1413, 0.7811, 0.7471], ["H", 0.402, 0.366, 0.2085], ["H", 0.0119, 0.0799, 0.2164], ["H", 0.7403, 0.0916, 0.2095], ["H", 0.3723, 0.8095, 0.2032], ["H", 0.8387, 0.5955, 0.9194], ["H", 0.5035, 0.4622, 0.8999], ["H", 0.3916, 0.8674, 0.8575], ["H", 0.1682, 0.5421, 0.833]]}, "definitions": "The barrier for holes is the channel's valence edge less the insulator's, and that for electrons is the insulator's conduction edge less the channel's. By our own rule, the glass's valence edge passes over one filled level for every 20 anions, which in oxides usually puts it 0.2 to 0.7 eV under the highest, and with nitrogen can put it further. Its conduction edge passes over up to as many empty levels that are spread over fewer than ten atoms.", "run_times": ["r²SCAN and HSE06 on the channel in our DFT code, 2 runs (3 to 12 atoms): 22 to 28 s each on 16 vCPUs (AMD EPYC, Intel Xeon).", "melt, quench and vibrations of the glass with PET-MAD, 6 runs (95 atoms): 1,451 to 1,990 s each on 4 vCPUs (AMD EPYC).", "r²SCAN relaxation of the glass in our DFT code, 6 runs (95 atoms): 149 to 1,392 s each on 16 vCPUs (AMD EPYC, Intel Xeon).", "levels of the glass in our DFT code, once with HSE06 and twice with dielectric-dependent PBE0, 6 runs (95 atoms): 384 to 648 s each on 16 vCPUs (AMD EPYC).", "melt and quench of the film with PET-MAD, 16 runs (117 atoms): 1,520 to 2,003 s each on 4 vCPUs (AMD EPYC).", "relaxation of the sheet on the film with PET-MAD and D3, 16 runs (153 atoms): 268 to 1,030 s each on 4 vCPUs (AMD EPYC, Intel Xeon).", "r²SCAN+rVV10 relaxation of the stack in our DFT code, 15 runs (153 atoms): 112 to 202 s each on 16 vCPUs (AMD EPYC).", "r²SCAN+rVV10 relaxation of the stack in our DFT code, with no result as it stopped with an error, 2 runs: 18 s each on 16 vCPUs (AMD EPYC)."]}